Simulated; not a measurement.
{"reaction": "B(NMe2)2 → B(NMe2) + NMe2", "what": "Loss of NMe2 from bis(dimethylamido)boron as a radical, in the gas", "ligands": {"NMe2": "dimethylamido"}, "about": "Each species is calculated as one uncharged molecule in vacuum, in its lowest form found, whatever its form in a real solid, liquid or vapour. Molecules are chosen to fill series, and some have never been made.", "series": ["Loss of NMe2 from M(NMe2)2 as a radical, in the gas", "Loss of X from BX2 as a radical, in the gas", "Loss of NMe2 from B(NMe2)ₙ as a radical, in the gas"], "method": {"program": "The DFT code, in Gaussian basis sets, with all electrons and scalar relativity (X2C).", "structures": "Shapes, conformers and spins were searched with the learned potential OrbMol-v2. The lowest few of each spin were then relaxed in PBE0-D3(BJ), which also gave the harmonic vibrations. That used x2c-TZVPPall on C and H, and the energies' basis on other atoms.", "energies": "Single points on those structures, each with a search for lower electronic states, in x2c-TZVPPall (quadruple zeta from K on) with added diffuse functions, and with no counterpoise correction. Open shells are unrestricted, and so is a singlet where that lowers it. Each species has the spin that is lowest in ωB97M-V, which is the main method. ωB97M(2) is a double hybrid.", "CCSD(T)": "On restricted Hartree–Fock orbitals, in x2c-TZVPPall, plus MP2's change on going to x2c-QZVPPall with added diffuse functions. Hf to Hg instead have cc-pwCVTZ-PP and cc-pwCVQZ-PP, with core potentials. The valence is correlated, with any shells just under it, and the rest is frozen. It isn't extrapolated to a complete basis.", "thermal_terms": "An ideal gas at 1 bar, of rigid rotors with PBE0-D3(BJ)'s unscaled harmonic vibrations. The entropy of modes under about 100 cm⁻¹ is damped by Grimme's formula. Only one conformer counts, so entropies and free energies of floppy molecules are rough. All the methods share these terms, and the spin–orbit shift.", "charges_and_bond_orders": "Intrinsic charges and spin populations come from the DFT code's own form of intrinsic atomic orbitals, and bond orders are Wiberg–Mayer indices in similar orbitals.", "spin_orbit_coupling": "Only degenerate radicals' first-order lowering is counted, from their PBE0 orbitals, or for a free atom from the DFT code's built-in PBE atom."}, "check_against_measurements": "This reaction counts as unchecked, as the check had too few cases like it. On 36 measured main-group bond enthalpies (nearly all to H, halogens or alkyls, and none of them to Ga or In), ωB97M-V is off by a mean of 10 kJ/mol (3.1%), and passes the marks that were set beforehand.", "check_of_the_search": "Of 139 random reactions that were searched again, with 2.5 times the effort and other random starts, 0 of 263 species and 2 of 32 saddles came out over 4 kJ/mol lower. The largest fall in a barrier was 41 kJ/mol (13%). The reaction enthalpies moved by a mean of 0.1 kJ/mol (0.04%). That leaves out 1 whose repeat hadn't ended.", "products_less_reactants": {"enthalpy_at_298_K_kJ_per_mol": {"ωB97M-V": 310.1, "PBE0-D3(BJ)": 339.8, "r²SCAN-D4": 335.5, "ωB97M(2)": 324.9, "CCSD(T)": 314.7}, "agreement": "The 5 values agree on its sign. They span 30 kJ/mol, or 10% of ωB97M-V's.", "its_parts_kJ_per_mol": {"ωB97M-V electronic energy": 326.8, "spin–orbit shift": 0.0, "PBE0-D3(BJ) zero-point energy": -20.6, "heating to 298 K": 3.9}, "PBE0-D3(BJ)_entropy_at_298_K_J_per_mol_K": 176, "ωB97M-V_Gibbs_energy_at_1_bar_kJ_per_mol": {"298 K": 258, "500 K": 222, "700 K": 186}, "D3(BJ)_dispersion's_part_of_PBE0's_value_kJ_per_mol": 10.5}, "the_broken_bond_in_PBE0-D3(BJ)": {"ligand": "NMe2", "distances_Å": {"B–N": 1.402}, "bond_order": 1.27, "relaxed_force_constant_N_per_m": 597, "ligand's_intrinsic_charge_e": -0.07, "ligand's_Bader_charge_e": -0.77, "electronic_energy_to_part_the_unrelaxed_fragments_kJ_per_mol": 363, "their_relaxation_afterwards_kJ_per_mol": {"the rest": -5, "the ligand": -3}}, "ceilings_on_the_rate": {"method": "A rough ceiling, as no path was searched: the equilibrium constant, times the rate at which the two products would rejoin if every collision of hard spheres 5 Å across did so, and at most kT/h. A barrier to rejoining, a change of spin or the need to line up makes the real rate lower, perhaps by powers of ten. It's the forward rate alone, in the high-pressure limit, so a small molecule at a reactor's pressure can be far slower, and a surface far faster. The rates aren't checked against measurements, and an error of 10 kJ/mol changes one 8-fold at 300 °C. The methods share their entropies, whose error can be tenfold too, and isn't in the spread.", "200 °C": {"log10_of_the_rate_per_s": {"ωB97M-V": -15.1, "PBE0-D3(BJ)": -18.4, "r²SCAN-D4": -17.9, "ωB97M(2)": -16.7, "CCSD(T)": -15.6}, "spread_across_methods_in_powers_of_ten": 3.3, "in_ωB97M-V": {"set_by": "the products' parting", "ΔH_kJ_per_mol": 310, "log10_of_the_prefactor_of_exp(−ΔH/RT)_per_s": 19.1}}, "300 °C": {"log10_of_the_rate_per_s": {"ωB97M-V": -9.2, "PBE0-D3(BJ)": -11.9, "r²SCAN-D4": -11.5, "ωB97M(2)": -10.5, "CCSD(T)": -9.6}, "spread_across_methods_in_powers_of_ten": 2.7, "in_ωB97M-V": {"set_by": "the products' parting", "ΔH_kJ_per_mol": 309, "log10_of_the_prefactor_of_exp(−ΔH/RT)_per_s": 19.0}}, "400 °C": {"log10_of_the_rate_per_s": {"ωB97M-V": -5.0, "PBE0-D3(BJ)": -7.3, "r²SCAN-D4": -7.0, "ωB97M(2)": -6.1, "CCSD(T)": -5.4}, "spread_across_methods_in_powers_of_ten": 2.3, "in_ωB97M-V": {"set_by": "the products' parting", "ΔH_kJ_per_mol": 308, "log10_of_the_prefactor_of_exp(−ΔH/RT)_per_s": 18.9}}}, "species": [{"species": "B(NMe2)2", "name": "bis(dimethylamido)boron", "formula": "C4H12BN2", "spin": "doublet", "⟨S²⟩_in_ωB97M-V": 0.752, "starts_relaxed": {"by the learned potential": 32, "by DFT, until clearly higher": 1}, "in_PBE0-D3(BJ)": {"bonds_to_the_centre": [{"ligand": "NMe2", "count": 2, "distances_Å": {"B–N": 1.402}, "bond_order": 1.27, "relaxed_force_constant_N_per_m": 597, "ligand's_intrinsic_charge_e": -0.07}], "angles_degrees": {"N–B–N": [130]}, "centre's_charge_e": {"intrinsic": 0.14, "Bader": 1.55}, "centre's_intrinsic_spin_population": 0.91, "dipole_moment_D": 1.54, "highest_filled_level_eV": -4.62, "orbital_gap_eV": 4.05, "zero_point_energy_kJ_per_mol": 443.4, "entropy_at_298_K_J_per_mol_K": 392, "strongest_harmonic_infrared_bands_[cm⁻¹,km/mol]": [[1171, 118], [1442, 99], [1593, 358], [2999, 352], [3041, 149]], "atoms_Å": "B 0.000 0.000 0.000; C -2.283 0.963 0.048; N -1.232 0.177 0.646; C -1.625 -0.465 1.880; H -1.943 1.362 -0.906; H -2.570 1.802 0.693; H -3.179 0.355 -0.126; H -2.582 -0.983 1.745; H -0.886 -1.205 2.181; H -1.754 0.254 2.698; C 1.622 -0.373 1.903; N 1.231 -0.434 0.513; C 2.283 -0.893 -0.360; H 0.882 0.170 2.487; H 1.749 -1.371 2.341; H 2.579 0.152 2.002; H 1.945 -0.851 -1.394; H 2.569 -1.927 -0.130; H 3.180 -0.269 -0.259"}}, {"species": "B(NMe2)", "name": "(dimethylamido)boron", "formula": "C2H6BN", "spin": "singlet", "spins_tried": ["singlet", "triplet"], "starts_relaxed": {"by the learned potential": 22, "by DFT, until clearly higher": 2}, "in_PBE0-D3(BJ)": {"bonds_to_the_centre": [{"ligand": "NMe2", "count": 1, "distances_Å": {"B–N": 1.371}, "bond_order": 1.47, "relaxed_force_constant_N_per_m": 667, "ligand's_intrinsic_charge_e": 0.0}], "centre's_charge_e": {"intrinsic": 0.0, "Bader": 0.76}, "dipole_moment_D": 4.16, "highest_filled_level_eV": -6.12, "orbital_gap_eV": 5.12, "zero_point_energy_kJ_per_mol": 220.0, "entropy_at_298_K_J_per_mol_K": 289, "strongest_harmonic_infrared_bands_[cm⁻¹,km/mol]": [[1120, 64], [1444, 51], [1574, 125], [3033, 70], [3096, 39]], "atoms_Å": "B 0.000 0.000 0.000; C 0.708 2.160 -0.937; N 0.299 0.779 -1.088; C 0.219 0.257 -2.436; H 0.009 2.825 -1.450; H 0.726 2.423 0.121; H 1.708 2.311 -1.351; H -0.098 -0.786 -2.407; H 1.194 0.311 -2.927; H -0.505 0.825 -3.025"}}, {"species": "NMe2", "name": "dimethylaminyl radical", "formula": "C2H6N", "smiles": "C[N]C", "spin": "doublet", "⟨S²⟩_in_ωB97M-V": 0.754}], "run_times": ["search over shapes, conformers and spins, with the learned potential OrbMol-v2, 3 runs (9 to 19 atoms): 11 to 60 s each on 4 vCPUs (AMD EPYC).", "PBE0-D3(BJ) relaxations and vibrations, in the DFT code (19 atoms): 105 s on 8 vCPUs (AMD EPYC).", "single points in four functionals, with PBE0's charges and bond orders, in the DFT code (19 atoms): 53 s on 8 vCPUs (AMD EPYC).", "PBE0-D3(BJ) relaxations and vibrations, in the DFT code, 2 runs (9 to 10 atoms): 16 to 57 s each on 4 vCPUs (AMD EPYC).", "single points in four functionals, with PBE0's charges and bond orders, in the DFT code, 2 runs (9 to 10 atoms): 31 to 63 s each on 4 vCPUs (AMD EPYC).", "CCSD(T) in a triple-zeta basis, and MP2 in a quadruple-zeta one, in the DFT code (19 atoms): 1,073 s on 16 vCPUs (AMD EPYC).", "CCSD(T) in a triple-zeta basis, and MP2 in a quadruple-zeta one, in the DFT code, 2 runs (9 to 10 atoms): 18 to 28 s each on 8 vCPUs (AMD EPYC).", "PBE0-D3(BJ) single points of the two unrelaxed fragments, in the DFT code (10 atoms): 10 s on 4 vCPUs (AMD EPYC)."]}